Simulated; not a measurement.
{"formula": "Ag6ScF12", "space_group": "R-3", "property": "band gap", "method": {"name": "HSE06, without phonons or spin–orbit coupling", "program": "dft", "known_error": "We have no test on such magnets, and in our tests on 44 magnetic insulators of 3d metals HSE06 missed the measured gap by 0.7 eV on average."}, "notes": ["Coordinates of k are in the reciprocal axes of the conventional cell.", "The remaining notes are on the crystal's structure and ground state.", "Without a U, r²SCAN can turn an insulating oxide or halide with moments into a metal.", "r²SCAN can give a metal moments that are too large, or that the real one lacks, and can choose the wrong order."], "caution": "The crystal's structure or ground state is in some doubt; see the notes after the results.", "structure": {"cell": {"a": 10.192, "c": 9.331}, "sites": [["Ag", "18f", 0.0454, 0.2522, 0.6517], ["Sc", "3a", 0, 0, 0], ["F", "18f", 0.0155, 0.2337, 0.4031], ["F", "18f", 0.0426, 0.1829, 0.8819]], "relaxed_in": "r²SCAN", "starting_structure": "a calculated one from the Alexandria database"}, "values": {"band_gap_eV": 0.22, "gap_type": "direct", "valence_top_at": "zone-boundary point k = (0.5, 0, 0.5)", "conduction_bottom_at": "zone-boundary point k = (0.5, 0, 0.5)", "least_direct_gap_eV": 0.22, "sizes_of_the_largest_moments_within_atomic_spheres_μB": {"Ag": 0.33, "F": 0.13}}, "ground_state": {"method": "r²SCAN", "program": "dft", "energy_above_hull_meV_per_atom": 9, "band_gap_eV": 0.0, "magnetic_order": "ferromagnetic", "kind_of_order_is_decided_in_this_method": false}, "notes_on_the_results": {"notes": ["Both edges belong to the minority spin.", "The remaining notes are on the crystal's structure and ground state.", "The magnetic order is undecided, since the lowest states are too close to rank with confidence."]}, "run_times": {"this_property": ["HSE06 single point with band energies, 2 runs (19 atoms, 4×4×4 k-mesh, spin-polarised): 1.7 min (bands at 9 k-points) and 3.0 min (bands at 2 k-points) on 16 vCPUs.", "PBEsol+U single point, 2 runs (19 atoms, 3×3×3 k-mesh, spin-polarised): 5 to 30 s each on 4 vCPUs.", "PBEsol+U search for the lowest filling of the orbitals (19 atoms, 3×3×3 k-mesh, spin-polarised, light settings): 28 s on 4 vCPUs (AMD EPYC 9R45).", "HSE06 single point with band energies (19 atoms, 4×4×4 k-mesh, bands at 2 k-points, spin-polarised): 2.4 min on 32 vCPUs (AMD EPYC).", "Together these used 2.6 vCPU-hours."]}}